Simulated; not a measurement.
{"formula": "Co3NbO8", "space_group": "P1", "property": "magnetic ground state among collinear orders", "method": {"name": "r²SCAN+U (U = 2.3 eV on Co)", "program": "dft", "known_error": "On oxides and halides with a U in our tests, it told rightly whether a magnet has a net moment or is an antiferromagnet in 158 of 184, missed measured ordered moments by 0.3 μB on average, and gave an order to 10 of 11 that really have none. Its competing phases and elements may have used any of our builds. Put on one zero, their energies agreed within 0.13 meV per atom in nine of ten, but about one magnetic run in fifty ended in another state."}, "notes": ["The moments are spins alone, and a site's is that within a sphere whose radius is about 0.4 of its atom's shortest bond.", "A label such as Co2 counts that element's sites, in the structure's order.", "In our tests on oxides, the gap in r²SCAN with a U missed measured ones by 0.5 eV on average, and was about as often too wide as too narrow."], "caution": "Some of these results are doubtful; see the notes after them.", "structure": {"cell": {"a": 5.637, "b": 5.635, "c": 9.093, "alpha": 90.38, "beta": 89.98, "gamma": 120.25}, "sites": [["Co", "1a", 0, 0, 0], ["Co", "1a", -0.0007, 0.5043, 0.9988], ["Co", "1a", 0.1626, 0.3364, 0.4979], ["Co", "1a", 0.4941, 0.0007, 0.9998], ["Co", "1a", 0.6573, 0.8304, 0.5005], ["Co", "1a", 0.6573, 0.3355, 0.5002], ["Nb", "1a", 0.1593, 0.8422, 0.7169], ["Nb", "1a", 0.4997, 0.5103, 0.2168], ["O", "1a", 0.1619, 0.3338, 0.1143], ["O", "1a", 0.1612, 0.8297, 0.1038], ["O", "1a", 0.3173, 0.6877, 0.8854], ["O", "1a", 0.3197, 0.1327, 0.8848], ["O", "1a", 0.3401, 0.6439, 0.3811], ["O", "1a", 0.3456, 0.1996, 0.3853], ["O", "1a", 0.5005, 1.0084, 0.6128], ["O", "1a", 0.4859, 0.4981, 0.6038], ["O", "1a", 0.6652, 0.845, 0.1133], ["O", "1a", 0.6635, 0.327, 0.1129], ["O", "1a", 0.7916, 0.6429, 0.3854], ["O", "1a", 0.8314, 0.1685, 0.4009], ["O", "1a", 0.8346, 0.1729, 0.9006], ["O", "1a", 0.8659, 0.6791, 0.8817], ["O", "1a", 0.9887, 0.4963, 0.6118], ["O", "1a", 0.9916, 1.0068, 0.6158]], "relaxed_in": "r²SCAN+U (U = 2.3 eV on Co)", "starting_structure": "a calculated one from the Materials Project"}, "values": {"magnetic_order": "ferrimagnetic", "kind_of_order_is_decided_in_this_method": true, "net_moment_μB_per_formula_unit": 0.0, "site_moments_μB": {"Co2": 1.05, "Co4": -1.01, "Co6": 1.02, "Co3": -1.03, "O10": -0.03, "O2": 0.06, "O14": -0.06, "O6": 0.07, "O8": -0.07, "O5": 0.05, "O12": -0.1, "O13": 0.09, "O3": -0.08, "O15": 0.03}, "list_of_orders": [{"order": "the ground state's order (spins opposed in all of the Co2–Co4 pairs at 2.78 Å, all of the Co3–Co6 pairs at 2.84 Å, none of the Co2–Co6 pairs at 4.82 Å and all of the Co2–Co3 pairs at 4.83 Å)", "energy_meV_per_magnetic_atom": -5.5}, {"order": "spins opposed in all of the Co2–Co4 pairs at 2.78 Å, all of the Co3–Co6 pairs at 2.84 Å, all of the Co2–Co6 pairs at 4.82 Å and half of the Co2–Co3 pairs at 4.83 Å", "energy_meV_per_magnetic_atom": -5.5}, {"order": "spins opposed in all of the Co2–Co4 pairs at 2.78 Å, all of the Co3–Co6 pairs at 2.84 Å, none of the Co2–Co6 pairs at 4.82 Å and half of the Co2–Co3 pairs at 4.83 Å", "energy_meV_per_magnetic_atom": -5.4}, {"order": "parallel spins", "energy_meV_per_magnetic_atom": 0}]}, "ground_state": {"method": "r²SCAN+U", "program": "dft", "energy_above_hull_meV_per_atom": 164}, "notes_on_the_results": {"notes": ["By their coarse meshes of k-points, the list's energies can be several meV off.", "The crystal's structure is within 0.1 Å of space group Cc.", "Its opposed Co moments are equal, as in an antiferromagnet, and it counts as ferrimagnetic only because no symmetry relates their sites. Spins are opposed in all of the Co2–Co4 pairs at 2.78 Å and in all of the Co3–Co6 pairs at 2.79 Å.", "This is the lowest state found from 43 collinear starts. The list's distances and energies, per magnetic atom, are from rougher runs with fewer k-points, on the structure relaxed from parallel spins. With the two compared states relaxed and with the full k-points, this state lies 5.9 meV per magnetic atom below parallel spins. The list leaves out further states, from −5.3 up. The atoms that count as magnetic here are 2/3 of the Co.", "The electrons with a U may settle in several states, and this is the lowest that a search found in this cell. With parallel spins, the high-spin state, with moments of up to 3.0 μB, lies 26 meV per atom higher."]}}